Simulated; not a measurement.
{"formula": "NaGa2PaBr8", "space_group": "P2/m", "property": "one free layer's structure and bands, and the energy to peel it off the crystal", "method": {"name": "r²SCAN+rVV10, with HSE06 for the gap that is marked so", "program": "dft", "known_error": "In our tests its exfoliation energies lay within the wide scatter of measurements for three crystals and 35% under the one measurement for a fourth, the gaps of 11 monolayers were on average a fifth narrower than tunnelling spectra give on a substrate (which itself narrows them), and the ionisation energies of three dichalcogenides were within 0.15 eV of the usual values on a substrate, so that with the narrow gaps their affinities came out 0.4 to 0.6 eV too large, while wide-gap BN's ionisation energy was 1.5 eV too small. Those tests were all without HSE06."}, "notes": ["Energies are for each Å² that the layer has in the crystal.", "X lies along the layer's a, and Y along its b.", "The layer's other figures leave out spin–orbit coupling.", "The layer was relaxed with about 14 Å of vacuum between its images, keeping its symmetry, and wasn't tested for distortions or unstable vibrations.", "The space group and the ground state are the bulk crystal's, as are the sizes of the errors in the later notes, though their warnings about the method hold for the layer too.", "The remaining notes are on the crystal's structure and ground state.", "Few compounds of Pa have been made, so a missing competing phase is likelier than usual.", "Where empty 5f levels set the gap, that in r²SCAN+rVV10 can be far narrower than a hybrid functional's, and we haven't tested it against measurement.", "With spin–orbit coupling a gap in r²SCAN+rVV10 is usually too narrow, so it needn't be nearer the real one than the gap without."], "caution": "Some of these results are doubtful; see the notes after them.", "values": {"exfoliation_energy_meV_per_Å2": null, "exfoliation_energy_without_relaxing_the_layer_meV_per_Å2": 13.4, "layer_band_gap_eV": null, "layer_spacing_in_the_crystal_Å": 4.95, "shortest_contact_between_layers_Å": 3.18}, "structure": {"free_layer": {"layer_group_in_its_standard_setting": "p2/m11", "cell": {"a": 8.59, "b": 8.212, "gamma": 90.0}, "columns": ["element", "x", "y", "height_Å"], "atoms": [["Na", 0.0, 0.0, 0.0], ["Ga", 0.2275, 0.5, 0.0], ["Ga", 0.7725, 0.5, 0.0], ["Pa", 0.5, 0.0, 0.0], ["Br", 0.5, 0.7408, -1.625], ["Br", 0.2747, 0.1447, -1.525], ["Br", 0.7253, 0.1447, -1.525], ["Br", 0.0, 0.6767, -1.291], ["Br", 0.0, 0.3233, 1.291], ["Br", 0.2747, 0.8553, 1.525], ["Br", 0.7253, 0.8553, 1.525], ["Br", 0.5, 0.2592, 1.625]], "relaxed_in": "r²SCAN+rVV10"}, "bulk_crystal": {"cell": {"a": 6.723, "b": 8.506, "c": 7.112, "beta": 91.56}, "sites": [["Na", "1a", 0, 0, 0], ["Ga", "2l", 0.5, 0.2267, 0.5], ["Pa", "1b", 0, 0.5, 0], ["Br", "2m", 0.258, 0, 0.3422], ["Br", "2n", 0.2064, 0.5, 0.3274], ["Br", "4o", 0.2438, 0.2704, 0.8657]], "relaxed_in": "r²SCAN+rVV10", "starting_structure": "a calculated one from the Alexandria database"}}, "ground_state": {"method": "r²SCAN+rVV10", "program": "dft", "energy_above_hull_meV_per_atom": 111, "magnetic_order": "none"}, "notes_on_the_results": {"notes": ["The state of the free layer is in doubt, since its cell was still changing at our limit on its steps. So the relaxed layer's figures are unreliable, and none is given as a value. Its structure is given as its runs left it.", "The layer changes its shape when it's freed, with atoms moving by up to 1.0 Å.", "By an estimate from runs of rigid layers, the crystal would gain 0.6 meV/Å² by sliding its layers to another stacking.", "The layer's gap comes out indirect, with its valence top at Γ and its conduction bottom at Y, but by under 0.1 eV, too little for the method to settle.", "In HSE06, by the DFT code, at the same positions and without spin–orbit coupling, the layer's gap is 1.86 eV, direct or nearly so. The crystal's gap in HSE06 is 1.53 eV.", "In the DFT code's r²SCAN+rVV10, the layer's gap is 0.77 eV with spin–orbit coupling and 0.91 eV without.", "The shortest contact between the crystal's layers is Ga–Br, which may be partly a chemical bond, unlike those in the van der Waals crystals of our tests."]}, "run_times": {"this_property": ["r²SCAN+rVV10 single point, 108 runs (12 atoms, 128 k-points): 5 to 33 s each on 16 vCPUs, summing to 31 min.", "r²SCAN+rVV10 single point, 3 runs (12 atoms, cell with vacuum): from 44 s to 81 s (both of those: 16 k-points) on 4 vCPUs (Intel Xeon), summing to 3.2 min.", "r²SCAN+rVV10 relaxation in a fixed cell, 11 runs (12 atoms, 16 k-points, cell with vacuum): from 10 s to 36 s (both of those: 5 steps) on 16 vCPUs, summing to 3.9 min.", "r²SCAN+rVV10 single point with band energies, 4 runs (12 atoms, 16 k-points, cell with vacuum): from 13 s (bands at 57 k-points) to 28 s (bands at 40 k-points) on 16 vCPUs, summing to 82 s.", "HSE06 single point with band energies, 2 runs (12 atoms): 2.0 min (40 k-points, bands at 4 k-points) and 7.5 min (4 k-points, bands at 6 k-points, cell with vacuum) on 32 vCPUs (Intel Xeon).", "r²SCAN+rVV10+SOC single point with band energies, 2 runs (12 atoms, 12 k-points, cell with vacuum): 17 s (bands at 13 k-points) and 36 s (with a search for the band edges over many further k-points) on 16 vCPUs.", "Together these used 15 vCPU-hours."]}}